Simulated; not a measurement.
{"formula": "MgBeSe2", "space_group": "I-42d", "property": "point defect", "of": {"defect": "Al on Mg's site"}, "method": {"name": "r²SCAN supercell at one k-point, searched from several starting structures in PBEsol, corrected for its size, and set against HSE06's band edges", "program": "VASP 6.6.1, with our DFT code for the band edges and the permittivity, and pydefect 0.10.1 for the correction"}, "notes": ["Charges from +1 to −1 were calculated, in a supercell of 48 atoms whose images lie 10.4 Å apart. There, at one mean-value k-point, away from Γ, VASP relaxed ten defect structures with PBEsol, and then, with r²SCAN, the best at each charge that the defect held. A relaxation stops, often at its first step in the second functional, once it is predicted to gain under 4 meV more in the first or 8 meV in the second, and that gain is counted. One that runs out of steps may have up to 50 meV left. The size correction (after Kumagai and Oba) uses a static permittivity of 7.5 to 7.7 by axis.", "The remaining notes are on the crystal's structure and ground state.", "The gap in r²SCAN is typically 20 to 30% too narrow, by our tests."], "caution": "Some of these results are doubtful; see the notes after them.", "values": {"host_band_gap_eV": 3.65, "stable_charges": [1, 0], "further_charges_may_be_stable": true, "transition_levels": [{"charges": "+1/0", "above_valence_band_eV": null, "below_conduction_band_eV": null}], "formation_energy_with_fermi_level_at_valence_band_top_eV": {"+1": -1.89, "0": null, "-1": 5.08}, "formation_energy_with_fermi_level_in_mid_gap_eV": -0.06, "growth_for_these_energies": {"favours_the_defect": "most", "chemical_potentials_from_elements_at_0_K_eV": {"Al": 0.0, "Mg": -1.2}, "in_equilibrium_with": ["the phases into which the crystal would decompose, in its place", "elemental Al", "solid MgSe from the Materials Project", "solid MgAl₂Se₄ (structure by analogy)"]}, "unpaired_electrons": {"+1": 0, "0": 1}}, "structure": {"cell": {"a": 5.644, "c": 10.715}, "sites": [["Mg", "4a", 0, 0, 0], ["Be", "4b", 0, 0, 0.5], ["Se", "8d", 0.2962, 0.25, 0.125]], "relaxed_in": "r²SCAN", "starting_structure": "a calculated one from the Alexandria database"}, "ground_state": {"method": "r²SCAN", "program": "our DFT code", "energy_above_hull_meV_per_atom": 44, "magnetic_order": "none"}, "notes_on_the_results": {"notes": ["Aligned by the mean electrostatic potential, HSE06's valence-band top lies 0.34 eV below r²SCAN's, and its conduction-band bottom 0.06 eV above r²SCAN's, whose gap is 3.26 eV with the supercell's settings. Unless it is said below, a deep level stays put while those edges move, so its depth changes by that edge's shift.", "It isn't known whether the defect can turn negative.", "At a charge of +1, it has 4 Se at 2.43 Å, where Mg had 4 Se at 2.57 Å. At a charge of 0 the defect has the localised electron. 30% of its orbital is on one Al, with 45% in all on three Se nearby. The Al's 4 bonds to Se, of 2.43 Å, lengthen by between 0.09 and 0.14 Å. The Al moves 0.30 Å relative to those neighbours.", "At a charge of −1 it or the atoms near it can rearrange, but the best such structure that was found misses being stable by 0.22 eV where it comes nearest: it has 4 Se at 2.56 to 3.03 Å and 1 Mg at 2.83 Å, where Mg had 4 Se at 2.57 Å, and lies 0.8 Å off the site.", "These energies put the crystal 44 meV per atom above its competing phases of other formulas, so it is taken as level with them, which narrows the chemical potentials' range or fixes them.", "The following capture's numbers are only for information, and aren't settled, since the energy of one of its two charges isn't. At a charge of 0 the defect can capture a hole from the valence-band top, which frees 3.10 eV. The atoms then move, by 4.7 amu^½ Å in mass-weighted distance, and give 0.88 eV to phonons, so the emission peaks at 2.22 eV. Of that relaxation, 0.13 eV is the correction for the cell's size, mostly for the ions' polarisation beyond it. The motion and its forces are only those within the cell. By the forces that set off that motion, the phonons' mean energy is 30 meV, and so the Huang–Rhys factor is 30. That makes the band 0.38 eV wide at half its height in the cold, and 0.53 eV at 300 K. The two states' parabolas cross 1.4 eV up, which is the classical barrier to capture without light. Any error in HSE06's gap passes into these energies.", "At a charge of 0 the electron is loosely trapped. In our tests such ones came out up to 1.1 eV deeper than in HSE06, so that charge's energy and levels aren't settled.", "These numbers aren't settled, and are only for information. With the Fermi level at the valence-band top, the formation energy came out at 1.22 eV at a charge of 0. A localised carrier's energy is from an orbital of the distorted cell without it, and moves with its band edge from r²SCAN to HSE06. Counted from the valence-band top, the runs put the level (+1/0) at 3.10 eV.", "With the Fermi level less than 1.89 eV above the valence-band top its energy is below zero, so it would form until it had pushed the Fermi level back.", "Only the nearest neighbours are listed, so longer bonds may be left out. HSE06 often makes so wide a gap too narrow, by a few tenths of an eV or, in the widest, by over 2 eV, so levels may lie further from one edge or both than is given, and one just inside the true gap may be missed. The edges' error also passes into the formation energies of charged states, and of those with a shallow or localised carrier."], "on_the_method": {"known_error": "Twenty donors' levels were 0.15 eV from measured ones on average, but the seven deeper than 0.1 eV were 0.4 off and the worst 1.4; formation energies were 0.5 eV off for Schottky and Frenkel pairs, nearly all in halides, and a like calculation of neutral oxygen vacancies was 0.8 eV off."}}, "run_times": {"this_property": ["Our DFT code, r²SCAN single point (8 atoms, 75 k-points): 3 s on 4 vCPUs (Intel Xeon 6975P-C).", "Our DFT code, HSE06 single point with band energies (8 atoms, 32 k-points, bands at 1 k-point): 23 s on 16 vCPUs (AMD EPYC).", "Our DFT code, r²SCAN single point with band energies (8 atoms, 5×5×5 k-mesh, bands at 4 k-points): 10 s on 4 vCPUs (AMD EPYC).", "Our DFT code, r²SCAN DFPT Γ-point phonons, permittivity and Born charges with their ground state (8 atoms, 75 k-points, further k-points of its own for the field's response): 20 s on 16 vCPUs (AMD EPYC).", "pydefect, finite-size charge corrections, 15 runs: 2 to 4 s each on 4 vCPUs (AMD EPYC), summing to 44 s.", "Its runs, timed or not, include those on the perfect crystal, and any on an element, but not those behind its hull of competing phases."]}}